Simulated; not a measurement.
{"formula": "CoF2", "space_group": "Fm-3m", "property": "surface energy and band edges", "of": {"face": "(3 3 1)", "termination": "half a plane of F, with half a plane of Co at 0.29 Å, half a plane of F at 0.57 Å and F at 1.14 Å beneath it as cut"}, "method": {"name": "r²SCAN+U (U = 2.3 eV on Co) on a slab, with HSE06 for the band edges that are marked so", "program": "dft", "known_error": "Magnets with a gap are untested, and on ten faces of other crystals ionisation energies were on average 0.8 eV too low in r²SCAN and 0.4 eV off in HSE06, and up to 1.7 and 1.1 too low. No slab in those tests had a U."}, "notes": ["The slab was started in the crystal's magnetic order, and no other was tried at the face.", "The band edges are the crystal's own, and leave out the face's states in the gap.", "The moments are sizes, for each element's outermost atoms, however deep those lie. Each is within a sphere whose radius is about 0.4 of its atom's shortest bond, so a change in that bond at the face changes the value by that alone.", "The cut isn't flat, but goes round some atoms.", "The cut breaks 22.2 Co–F (2.16 Å) bonds per nm², for the two new faces together.", "In the slab's middle, the orbitals that have a U started from the crystal's own filling. Near its faces they went on from a thinner slab's, which had started from that too. The free atoms were slightly shaken. The outer ions' other fillings weren't searched, and one may lie lower.", "The slab is bare and stoichiometric. A learned potential (PET-OMat) chose its cut and starting positions, from which r²SCAN+U relaxed it, with its middle held. A reconstruction may have been missed.", "The remaining notes are on the crystal's structure and ground state.", "In our tests on five chlorides and bromides, the gap in r²SCAN with a U was up to 1.5 eV too narrow. We have tested no fluoride, whose gap may be several eV too narrow.", "r²SCAN+U can choose the wrong magnetic order, or give one to a crystal that really has none."], "caution": "Some of these results are doubtful; see the notes after them.", "values": {"surface_energy_J_per_m2": 0.67, "ionisation_energy_eV": 7.31, "electron_affinity_eV": 2.61, "ionisation_energy_hse06_eV": 7.77, "electron_affinity_hse06_eV": 2.11, "gap_at_face_eV": 4.16, "filled_surface_states_above_valence_top_eV": 0.13, "empty_surface_states_below_conduction_bottom_eV": 0.41, "tensile_surface_stress_averaged_over_directions_N_per_m": 2.2, "outer_atoms_move_out_from_slab_middle_A": {"F": 0.06}, "moment_within_spheres_of_topmost_atoms_μB": {"Co": 2.62}, "their_moment_within_spheres_in_the_crystal_μB": {"Co": 2.71}}, "structure": {"cell": {"a": 4.982}, "sites": [["Co", "4a", 0, 0, 0], ["F", "8c", 0.25, 0.25, 0.25]], "relaxed_in": "r²SCAN+U (U = 2.3 eV on Co)", "starting_structure": "a calculated one from the Materials Cloud three-dimensional crystals database, as copied in the data set Massive Atomic Diversity", "slab": {"atoms": 168, "thickness_A": 16.0, "surface_cell": {"a": 7.04, "b": 15.35, "gamma": 90.0}}}, "ground_state": {"method": "r²SCAN+U", "program": "dft", "energy_above_hull_meV_per_atom": 36, "magnetic_order": "antiferromagnetic"}, "notes_on_the_results": {"notes": ["In HSE06 the crystal and the slab may have their open shells in different states, so its band edges are less sure.", "Another cut of this face gives 0.66 J/m².", "The remaining notes are on the crystal's structure and ground state.", "The crystal lies 36 meV per atom above another structure of this formula, a measured one (COD 2103614) in space group P4_2/mnm."]}, "run_times": {"this_property": ["The learned potential PET-OMat, first guess at the structure, which DFT may not use (12 atoms): 9 s on 4 vCPUs (AMD EPYC).", "The learned potential PET-OMat, screening and relaxations of candidate slabs, 4 runs: from 8 s (at most 96 atoms) to 2.2 min (at most 96 atoms, 6 faces) on 16 vCPUs, summing to 5.2 min.", "r²SCAN+U relaxation in a fixed cell, 11 runs (spin-polarised): from 15 s (12 atoms, 112 k-points, 5 steps) to 33 min (168 atoms, 6 k-points, cell with vacuum, 12 steps) on 16 vCPUs (Intel Xeon), summing to 69 min.", "r²SCAN+U single point, 3 runs (spin-polarised): from 11 s (12 atoms, 112 k-points) to 52 s (36 atoms, 4 k-points, cell with vacuum) on 4 vCPUs (Intel Xeon), summing to 76 s.", "r²SCAN+U single point, 12 runs (spin-polarised): from 17 s (12 atoms, 132 k-points) to 7.6 min (168 atoms, 6 k-points, cell with vacuum) on 16 vCPUs (Intel Xeon), summing to 29 min.", "r²SCAN+U single point with band energies, 4 runs (spin-polarised, cell with vacuum): from 3.0 min (60 atoms, 16 k-points, bands at 20 k-points) to 27 min (168 atoms, 6 k-points, bands at 17 k-points) on 16 vCPUs (Intel Xeon), summing to 57 min.", "r²SCAN+U single point with band energies (12 atoms, 75 k-points, bands at 1 k-point, spin-polarised): 7 s on 4 vCPUs (Intel Xeon).", "HSE06 single point with band energies (12 atoms, 75 k-points, bands at 5 k-points, spin-polarised): 26 s on 16 vCPUs (AMD EPYC).", "HSE06 single point, 2 runs (4 k-points, spin-polarised, cell with vacuum): 16 min (36 atoms) and 25 min (48 atoms) on 16 vCPUs (Intel Xeon).", "HSE06 single point, 2 runs (108 atoms, 2 k-points, spin-polarised, cell with vacuum): 72 min to 3.2 h each on 32 vCPUs (Intel Xeon).", "Together these used 195 vCPU-hours.", "These runs were for 4 cuts of its faces together."]}}